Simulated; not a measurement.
{"property": "hyperfine couplings of a paramagnetic defect, as ESR and ENDOR would see them", "host": "wurtzite ZnO", "formula": "ZnO", "defect": "a vacancy of O", "symbol": "v_O", "charge": 1, "spin_S": "1/2", "method": "Every coupling is calculated by DFT, and not measured, in the plane-wave PAW program VASP 6.6.1 (a patched build), with the tensors as in Szász, Hornos, Marsman and Gali (Phys. Rev. B 88, 075202). Each is under its method's name: the screened hybrid HSE06; DD-PBE0, an unscreened hybrid with a share of 1/ε∞ = 0.229 of exact exchange (with ε∞ from r²SCAN in our DFT code); the meta-GGA r²SCAN; or the GGA PBEsol. With less exact exchange a trapped carrier tends to spread further. The cell has 140 sites, on r²SCAN's lattice from our DFT code, with one mean-value k-point, a cutoff of 400 eV and the PAW files O and Zn_GW. The starting structure and the spin came from an earlier search over sites, shapes and spins, in r²SCAN and HSE06 in our DFT code. HSE06 relaxed it at that spin, aiming at forces under 0.05 eV/Å. Each method was then made self-consistent at that one structure and spin, from HSE06's orbitals. To show the one k-point's error, which is probably smaller in the hybrids, PBEsol was also run on a 2×2×2 Monkhorst–Pack mesh. The contact term includes VASP's perturbative term for the core's polarisation at O, which VASP finds with a GGA's potential in every method. It leaves out the frozen core's polarisation at Zn. The calculation is scalar-relativistic, with no spin–orbit coupling, and so has no g shift and no orbital term. It has no vibrations either. Nuclear spins, moments and abundances are from EasySpin's table, after Stone (IAEA INDC(NDS)-0658 and 0650). For Zn the quadrupole moment is from Stone's later table (INDC(NDS)-0833).", "lab_check": "For nuclei other than transition-metal guests' own, the method passed its check against 73 measured couplings of 45 centres: HSE06's median error in a coupling's size was 7%, with 65 within 30%. DD-PBE0's was 7%, r²SCAN's 10% and PBEsol's 19%. HSE06's median error in 16 measured quadrupole couplings' sizes was 8%, and 58 of 71 centres had the point group of their source's model. Signs weren't checked, and many of the measured values were read from abstracts or from others' tables. Another 8 measured centres have no finished calculation.", "known_error": "In tests in HSE06 on a few centres, the largest coupling of the atom with the most spin changed by up to 7% in a cell twice as large (5 centres, in SiC, AlN, Si₃N₄ and HfO₂), by up to 3% with a higher cutoff and finer grids (9 centres), and by under 1% when relaxed further (10). In the first two of those tests, weaker couplings changed by up to 11% and 6%. All of those were at the Γ point. For five more centres in smaller cells of InGaZnO₄, In₂O₃ and ZnO, three of them at a mean-value point, the higher cutoff and finer grids changed none by over 4%. In narrower gaps the spin reaches further, and the errors are larger: for Se⁺ in Si, in PBEsol, 512 sites on a mesh changed the nearest Si's coupling by about 20%, and a weaker one by over a factor of two. Each PAW file was tested on a few small radicals or free ions, against all-electron X2C in PySCF in the same functional, with the coupling's operator by our own code. Each isotope below has VASP's error in a for the worst test with s-like spin, and for the worst with pure p or d spin, whose a comes from polarisation alone, where there was such a test. Those errors are percentages of the all-electron HSE06 value, and a positive one lies on the side away from zero. With p or d spin, much of r²SCAN's and PBEsol's difference from HSE06 in a is this error in the core's treatment, so b and the atoms' spins compare the functionals more fairly. The field gradients weren't tested in that way. Quadrupole couplings of B, Zn, Ga, Ge and In may be somewhat off. Searching 61 defects again, with three times the random moves, found a lower state at 7 of their 183 stable charges (4%).", "definitions": "Couplings are for H = S·A·I, with the state's whole spin S, and include the sign of the isotope's magnetic moment. The isotropic part a is the contact term. The axial part b is half of the dipolar principal value of largest size, so an axial tensor has a + 2b along its axis and a − b across it. At g = 2, 28.0 MHz splits a line by 1 mT. Vzz is the electric field gradient's principal value of largest size, and η is |Vxx − Vyy|/|Vzz|. In the methods other than HSE06, b and Vzz are from the principal values whose axes lie nearest to HSE06's. An atom's spin is the net spin, in electrons, of all the space that is nearer to it than to any other atom, so a vacancy's is shared among its neighbours. The parts by angular momentum are those within its PAW sphere, which misses much of a diffuse orbital and can take in some of a neighbour's. Places are in Å from the defect's middle. They and the axes are in the Cartesian frame of the primitive cell below. A small v is a vacancy.", "notes": ["In the search this charge was never the lowest, at any Fermi level in the gap, so it would be seen only out of equilibrium, as after light or irradiation."], "structure_in_HSE06": {"in_words": "A 4-fold site of O is empty.", "atoms_as_element_x_y_z_spin": ["Zn 0.00 -1.96 0.65 0.16", "Zn 1.70 0.98 0.66 0.16", "Zn -1.70 0.98 0.66 0.16", "Zn 0.00 0.00 -2.14 0.13"]}, "spin_on_all_atoms_by_element": {"HSE06": {"O": 0.34, "Zn": 0.66}, "DD-PBE0": {"O": 0.35, "Zn": 0.65}, "r²SCAN": {"O": 0.39, "Zn": 0.61}, "PBEsol": {"O": 0.43, "Zn": 0.57}, "PBEsol on the mesh": {"O": 0.42, "Zn": 0.58}}, "isotopes": {"⁶⁷Zn": {"I": "5/2", "γ/2π_MHz/T": 2.669, "Q_barn": 0.122, "natural_abundance_percent": 4.1, "tests_on_radicals": {"with s-like spin": {"all_electron_a_in_HSE06_MHz": 577, "VASP's_error_percent": {"HSE06": -2, "r²SCAN": -1, "PBEsol": 0}}, "VASP's_error_in_b_in_HSE06_percent": 3}}, "¹⁷O": {"I": "5/2", "γ/2π_MHz/T": -5.774, "Q_barn": -0.0256, "natural_abundance_percent": 0.038, "tests_on_radicals": {"with s-like spin": {"all_electron_a_in_HSE06_MHz": -275, "VASP's_error_percent": {"HSE06": 3, "r²SCAN": 15, "PBEsol": 6}}, "with pure p spin": {"all_electron_a_in_HSE06_MHz": -58.8, "VASP's_error_percent": {"HSE06": 5, "r²SCAN": 69, "PBEsol": 19}}, "VASP's_error_in_b_in_HSE06_percent": 2}}}, "about_the_shells": "No symmetry was imposed on the runs. The approximate point group has those of the crystal's operations that keep the nearby atoms within 0.07 Å (0.2 Å in a flexible network, if its bonds match), and the main spins and their couplings within 15%, in HSE06 or on a mesh if one was run. Spins and tensors are averaged over it, since the supercell and its k-point often have less symmetry than the defect. Where they split like nuclei by more than that, the group found is too low. A shell is the nuclei of one element that lie about as far from the defect's middle and whose principal values match within about 5% of the largest, by symmetry or by chance. Its values are their mean, and its place, neighbours and axis are those of one of them. Only the defect's own atoms, those with the most spin and the most strongly coupled are given, and none that lies nearly as close to the defect's image in the next cell. The values are for one frozen structure, whose spin can be gathered on fewer atoms than ESR finds. A real centre that hops or tunnels between like distortions shows their average, and one on another of the host's sites may differ.", "approximate_point_group": "C3v", "shells": [{"nucleus": "⁶⁷Zn", "count": 3, "role": "the one with the most spin in HSE06", "place_Å": "0.00 -1.96 0.65", "neighbours": "3 O at 1.93 to 1.94 Å", "spin_on_each_atom": {"HSE06": 0.162, "DD-PBE0": 0.16, "r²SCAN": 0.148, "PBEsol": 0.128, "PBEsol on the mesh": 0.127}, "spin_in_its_sphere_in_HSE06": {"s": 0.016, "p": 0.025, "d": 0.007}, "isotropic_a_MHz": {"HSE06": 68.6, "DD-PBE0": 68.1, "r²SCAN": 65.9, "PBEsol": 63.5, "PBEsol on the mesh": 63.3}, "axial_b_MHz": {"HSE06": 5.62, "DD-PBE0": 5.61, "r²SCAN": 5.53, "PBEsol": 4.75, "PBEsol on the mesh": 4.71}, "principal_values_in_HSE06_MHz": [79.9, 63.1, 63.0], "axis_of_b_in_HSE06": "0.00 0.95 -0.31", "quadrupole_coupling_eQVzz/h_MHz": {"HSE06": 35.8, "DD-PBE0": 35.9, "r²SCAN": 35.4, "PBEsol": 36.6, "PBEsol on the mesh": 36.7}, "η_in_HSE06": 0.06}, {"nucleus": "⁶⁷Zn", "count": 1, "place_Å": "0.00 0.00 -2.14", "from_the_nearest_atom_with_the_most_spin_Å": 3.41, "neighbours": "3 O at 1.92 Å", "spin_on_each_atom": {"HSE06": 0.134, "DD-PBE0": 0.133, "r²SCAN": 0.121, "PBEsol": 0.107, "PBEsol on the mesh": 0.106}, "spin_in_its_sphere_in_HSE06": {"s": 0.01, "p": 0.019, "d": 0.008}, "isotropic_a_MHz": {"HSE06": 39.2, "DD-PBE0": 38.8, "r²SCAN": 36.0, "PBEsol": 37.9, "PBEsol on the mesh": 37.4}, "axial_b_MHz": {"HSE06": 4.71, "DD-PBE0": 4.71, "r²SCAN": 4.64, "PBEsol": 4.0, "PBEsol on the mesh": 3.97}, "principal_values_in_HSE06_MHz": [48.6, 34.5, 34.5], "axis_of_b_in_HSE06": "0.00 0.00 1.00", "quadrupole_coupling_eQVzz/h_MHz": {"HSE06": 40.5, "DD-PBE0": 40.6, "r²SCAN": 40.1, "PBEsol": 41.0, "PBEsol on the mesh": 41.1}, "η_in_HSE06": 0.0}, {"nucleus": "¹⁷O", "count": 3, "place_Å": "-1.61 0.93 2.59", "from_the_nearest_atom_with_the_most_spin_Å": 1.94, "neighbours": "4 Zn at 1.94 to 1.99 Å", "spin_on_each_atom": {"HSE06": 0.025, "DD-PBE0": 0.025, "r²SCAN": 0.026, "PBEsol": 0.025, "PBEsol on the mesh": 0.025}, "spin_in_its_sphere_in_HSE06": {"s": 0.002, "p": 0.019}, "isotropic_a_MHz": {"HSE06": -17.7, "DD-PBE0": -17.6, "r²SCAN": -16.5, "PBEsol": -15.4, "PBEsol on the mesh": -15.4}, "core's_part_of_a_in_HSE06_MHz": 2.95, "axial_b_MHz": {"HSE06": -3.93, "DD-PBE0": -3.97, "r²SCAN": -4.15, "PBEsol": -3.58, "PBEsol on the mesh": -3.55}, "principal_values_in_HSE06_MHz": [-25.6, -13.8, -13.7], "axis_of_b_in_HSE06": "-0.53 0.30 0.79", "quadrupole_coupling_eQVzz/h_MHz": {"HSE06": -0.76, "DD-PBE0": -0.76, "r²SCAN": -0.75, "PBEsol": -0.78, "PBEsol on the mesh": -0.79}, "η_in_HSE06": 0.41}, {"nucleus": "¹⁷O", "count": 9, "place_Å": "0.00 -1.87 -2.59", "from_the_nearest_atom_with_the_most_spin_Å": 3.25, "neighbours": "4 Zn at 1.92 to 2.01 Å", "spin_on_each_atom": {"HSE06": 0.023, "DD-PBE0": 0.024, "r²SCAN": 0.025, "PBEsol": 0.024, "PBEsol on the mesh": 0.024}, "spin_in_its_sphere_in_HSE06": {"s": 0.002, "p": 0.018}, "isotropic_a_MHz": {"HSE06": -14.5, "DD-PBE0": -14.4, "r²SCAN": -13.5, "PBEsol": -12.4, "PBEsol on the mesh": -12.6}, "core's_part_of_a_in_HSE06_MHz": 2.8, "axial_b_MHz": {"HSE06": -3.67, "DD-PBE0": -3.71, "r²SCAN": -3.94, "PBEsol": -3.5, "PBEsol on the mesh": -3.44}, "principal_values_in_HSE06_MHz": [-21.8, -10.9, -10.8], "axis_of_b_in_HSE06": "0.00 0.56 0.83", "quadrupole_coupling_eQVzz/h_MHz": {"HSE06": -0.86, "DD-PBE0": -0.86, "r²SCAN": -0.86, "PBEsol": -0.88, "PBEsol on the mesh": -0.89}, "η_in_HSE06": 0.19}, {"nucleus": "⁶⁷Zn", "count": 1, "place_Å": "0.00 0.00 3.25", "from_the_nearest_atom_with_the_most_spin_Å": 3.25, "neighbours": "4 O at 1.96 to 1.97 Å", "spin_on_each_atom": {"HSE06": 0.004, "DD-PBE0": 0.004, "r²SCAN": 0.002, "PBEsol": 0.004, "PBEsol on the mesh": 0.004}, "spin_in_its_sphere_in_HSE06": {"s": -0.001, "p": -0.001}, "isotropic_a_MHz": {"HSE06": -4.61, "DD-PBE0": -4.59, "r²SCAN": -5.34, "PBEsol": -3.61, "PBEsol on the mesh": -3.44}, "axial_b_MHz": {"HSE06": 0.1, "DD-PBE0": 0.1, "r²SCAN": 0.09, "PBEsol": 0.08, "PBEsol on the mesh": 0.08}, "principal_values_in_HSE06_MHz": [-4.71, -4.71, -4.41], "axis_of_b_in_HSE06": "0.00 0.00 1.00", "quadrupole_coupling_eQVzz/h_MHz": {"HSE06": -1.15, "DD-PBE0": -1.15, "r²SCAN": -0.99, "PBEsol": -0.92, "PBEsol on the mesh": -0.91}, "η_in_HSE06": 0.0}, {"nucleus": "⁶⁷Zn", "count": 6, "place_Å": "1.62 -4.68 0.62", "from_the_nearest_atom_with_the_most_spin_Å": 3.17, "neighbours": "4 O at 1.96 to 2.00 Å", "spin_on_each_atom": {"HSE06": 0.002, "DD-PBE0": 0.002, "r²SCAN": 0.003, "PBEsol": 0.004, "PBEsol on the mesh": 0.004}, "spin_in_its_sphere_in_HSE06": {"p": 0.001, "d": 0.001}, "isotropic_a_MHz": {"HSE06": 2.49, "DD-PBE0": 2.57, "r²SCAN": 2.36, "PBEsol": 3.31, "PBEsol on the mesh": 3.81}, "axial_b_MHz": {"HSE06": 0.24, "DD-PBE0": 0.25, "r²SCAN": 0.31, "PBEsol": 0.33, "PBEsol on the mesh": 0.32}, "principal_values_in_HSE06_MHz": [2.97, 2.34, 2.17], "axis_of_b_in_HSE06": "0.11 0.92 -0.37", "quadrupole_coupling_eQVzz/h_MHz": {"HSE06": 3.55, "DD-PBE0": 3.56, "r²SCAN": 3.53, "PBEsol": 3.63, "PBEsol on the mesh": 3.65}, "η_in_HSE06": 0.74}, {"nucleus": "⁶⁷Zn", "count": 3, "place_Å": "-1.63 0.95 -4.60", "from_the_nearest_atom_with_the_most_spin_Å": 5.26, "neighbours": "4 O at 1.96 to 2.01 Å", "spin_on_each_atom": {"HSE06": 0.002, "DD-PBE0": 0.002, "r²SCAN": 0.003, "PBEsol": 0.004, "PBEsol on the mesh": 0.004}, "spin_in_its_sphere_in_HSE06": {"p": 0.001, "d": 0.001}, "isotropic_a_MHz": {"HSE06": 2.21, "DD-PBE0": 2.28, "r²SCAN": 2.12, "PBEsol": 3.14, "PBEsol on the mesh": 3.22}, "axial_b_MHz": {"HSE06": 0.24, "DD-PBE0": 0.25, "r²SCAN": 0.31, "PBEsol": 0.33, "PBEsol on the mesh": 0.33}, "principal_values_in_HSE06_MHz": [2.69, 1.98, 1.95], "axis_of_b_in_HSE06": "-0.14 0.08 0.99", "quadrupole_coupling_eQVzz/h_MHz": {"HSE06": 6.5, "DD-PBE0": 6.51, "r²SCAN": 6.43, "PBEsol": 6.48, "PBEsol on the mesh": 6.52}, "η_in_HSE06": 0.27}, {"nucleus": "¹⁷O", "count": 6, "place_Å": "-3.23 0.00 5.21", "from_the_nearest_atom_with_the_most_spin_Å": 4.9, "neighbours": "4 Zn at 1.97 Å", "spin_on_each_atom": {"HSE06": 0.001, "DD-PBE0": 0.002, "r²SCAN": 0.002, "PBEsol": 0.003, "PBEsol on the mesh": 0.003}, "spin_in_its_sphere_in_HSE06": {"p": 0.001}, "isotropic_a_MHz": {"HSE06": -1.29, "DD-PBE0": -1.33, "r²SCAN": -1.55, "PBEsol": -2.17, "PBEsol on the mesh": -2.37}, "core's_part_of_a_in_HSE06_MHz": 0.16, "axial_b_MHz": {"HSE06": -0.22, "DD-PBE0": -0.23, "r²SCAN": -0.28, "PBEsol": -0.31, "PBEsol on the mesh": -0.3}, "principal_values_in_HSE06_MHz": [-1.73, -1.1, -1.03], "axis_of_b_in_HSE06": "-0.53 -0.16 0.83", "quadrupole_coupling_eQVzz/h_MHz": {"HSE06": 0.03, "DD-PBE0": 0.03, "r²SCAN": 0.03, "PBEsol": 0.03, "PBEsol on the mesh": 0.03}}], "agreement_between_methods": {"about": "Each is against HSE06. The overlap is 1 − Σ|s − s′|/Σ(|s| + |s′|) over all atoms, and is 1 where their spins are the same. The counts and the mean are over the shells above that have a principal value of 5 MHz or more in HSE06, and the mean is of the changes' sizes, in the principal value whose axis lies nearest to that of HSE06's largest. DD-PBE0 has nearly HSE06's share of exact exchange in this host, so their agreement is little test.", "DD-PBE0": {"overlap_of_the_atoms'_spins": 0.99, "shells_with_the_same_sign_of_a": "4 of 4", "same_strongest_shell": true, "mean_change_in_the_largest_principal_value_percent": 0}, "r²SCAN": {"overlap_of_the_atoms'_spins": 0.94, "shells_with_the_same_sign_of_a": "4 of 4", "same_strongest_shell": true, "mean_change_in_the_largest_principal_value_percent": 4}, "PBEsol": {"overlap_of_the_atoms'_spins": 0.87, "shells_with_the_same_sign_of_a": "4 of 4", "same_strongest_shell": true, "mean_change_in_the_largest_principal_value_percent": 9}}, "host_crystal": {"space_group": "P6_3mc", "primitive_cell_Å": ["3.2354 0.0000 0.0000", "-1.6177 2.8020 0.0000", "0.0000 0.0000 5.2115"], "supercell_matrix": [[2, 4, -1], [1, -3, -1], [-4, -3, -1]], "nearest_image_Å": 12.4}, "run_times": ["a rough start in PBEsol or PBEsol+U, an HSE06 relaxation, and the couplings in HSE06 and then in the three other methods, and in PBEsol on a mesh, in VASP (139 atoms): 5,675 s on 32 vCPUs (AMD EPYC)."]}